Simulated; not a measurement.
{"reaction": "AlCl(NMe2)2 → Al(NMe2)2 + Cl", "what": "Loss of Cl from chlorobis(dimethylamido)aluminium as a radical, in the gas", "ligands": {"NMe2": "dimethylamido"}, "about": "Each species is calculated as one uncharged molecule in vacuum, in its lowest form found, whatever its form in a real solid, liquid or vapour. Molecules are chosen to fill series, and some have never been made.", "series": ["Loss of Cl from MCl(NMe2)2 as a radical, in the gas", "Loss of X from Al(NMe2)2X as a radical, in the gas", "Loss of Cl from AlClZ2 as a radical, in the gas", "Loss of Cl from AlClₙ(NMe2)₃₋ₙ as a radical, in the gas"], "method": {"program": "The DFT code, in Gaussian basis sets, with all electrons and scalar relativity (X2C).", "structures": "Shapes, conformers and spins were searched with the learned potential OrbMol-v2. The lowest few of each spin were then relaxed in PBE0-D3(BJ), which also gave the harmonic vibrations. That used x2c-TZVPPall on C and H, and the energies' basis on other atoms.", "energies": "Single points on those structures, each with a search for lower electronic states, in x2c-TZVPPall (quadruple zeta from K on) with added diffuse functions, and with no counterpoise correction. Open shells are unrestricted, and so is a singlet where that lowers it. Each species has the spin that is lowest in ωB97M-V, which is the main method. ωB97M(2) is a double hybrid.", "CCSD(T)": "On restricted Hartree–Fock orbitals, in x2c-TZVPPall, plus MP2's change on going to x2c-QZVPPall with added diffuse functions. Hf to Hg instead have cc-pwCVTZ-PP and cc-pwCVQZ-PP, with core potentials. The valence is correlated, with any shells just under it, and the rest is frozen. It isn't extrapolated to a complete basis.", "thermal_terms": "An ideal gas at 1 bar, of rigid rotors with PBE0-D3(BJ)'s unscaled harmonic vibrations. The entropy of modes under about 100 cm⁻¹ is damped by Grimme's formula. Only one conformer counts, so entropies and free energies of floppy molecules are rough. All the methods share these terms, and the spin–orbit shift.", "charges_and_bond_orders": "Intrinsic charges and spin populations come from the DFT code's own form of intrinsic atomic orbitals, and bond orders are Wiberg–Mayer indices in similar orbitals.", "spin_orbit_coupling": "Only degenerate radicals' first-order lowering is counted, from their PBE0 orbitals, or for a free atom from the DFT code's built-in PBE atom."}, "check_against_measurements": "This reaction counts as unchecked, as the check had too few cases like it. On 36 measured main-group bond enthalpies (nearly all to H, halogens or alkyls, and none of them to Ga or In), ωB97M-V is off by a mean of 10 kJ/mol (3.1%), and passes the marks that were set beforehand.", "check_of_the_search": "Of 139 random reactions that were searched again, with 2.5 times the effort and other random starts, 0 of 263 species and 2 of 32 saddles came out over 4 kJ/mol lower. The largest fall in a barrier was 41 kJ/mol (13%). The reaction enthalpies moved by a mean of 0.1 kJ/mol (0.04%). That leaves out 1 whose repeat hadn't ended.", "products_less_reactants": {"enthalpy_at_298_K_kJ_per_mol": {"ωB97M-V": 521.7, "PBE0-D3(BJ)": 496.8, "r²SCAN-D4": 498.1, "ωB97M(2)": 508.3, "CCSD(T)": 504.8}, "agreement": "The 5 values agree on its sign. They span 25 kJ/mol, or 5% of ωB97M-V's.", "its_parts_kJ_per_mol": {"ωB97M-V electronic energy": 530.0, "spin–orbit shift": -3.7, "PBE0-D3(BJ) zero-point energy": -7.1, "heating to 298 K": 2.4}, "PBE0-D3(BJ)_entropy_at_298_K_J_per_mol_K": 137, "ωB97M-V_Gibbs_energy_at_1_bar_kJ_per_mol": {"298 K": 481, "500 K": 453, "700 K": 424}, "D3(BJ)_dispersion's_part_of_PBE0's_value_kJ_per_mol": 7.0}, "the_broken_bond_in_PBE0-D3(BJ)": {"ligand": "Cl", "distances_Å": {"Al–Cl": 2.104}, "bond_order": 0.92, "relaxed_force_constant_N_per_m": 244, "ligand's_intrinsic_charge_e": -0.39, "ligand's_Bader_charge_e": -0.83, "electronic_energy_to_part_the_unrelaxed_fragments_kJ_per_mol": 507, "their_relaxation_afterwards_kJ_per_mol": {"the rest": -3, "the ligand": 0}}, "ceilings_on_the_rate": {"method": "A rough ceiling, as no path was searched: the equilibrium constant, times the rate at which the two products would rejoin if every collision of hard spheres 5 Å across did so, and at most kT/h. A barrier to rejoining, a change of spin or the need to line up makes the real rate lower, perhaps by powers of ten. It's the forward rate alone, in the high-pressure limit, so a small molecule at a reactor's pressure can be far slower, and a surface far faster. The rates aren't checked against measurements, and an error of 10 kJ/mol changes one 8-fold at 300 °C. The methods share their entropies, whose error can be tenfold too, and isn't in the spread.", "200 °C": {"log10_of_the_rate_per_s": {"ωB97M-V": -40.5, "PBE0-D3(BJ)": -37.8, "r²SCAN-D4": -37.9, "ωB97M(2)": -39.0, "CCSD(T)": -38.7}, "spread_across_methods_in_powers_of_ten": 2.7, "in_ωB97M-V": {"set_by": "the products' parting", "ΔH_kJ_per_mol": 522, "log10_of_the_prefactor_of_exp(−ΔH/RT)_per_s": 17.1}}, "300 °C": {"log10_of_the_rate_per_s": {"ωB97M-V": -30.5, "PBE0-D3(BJ)": -28.2, "r²SCAN-D4": -28.3, "ωB97M(2)": -29.3, "CCSD(T)": -28.9}, "spread_across_methods_in_powers_of_ten": 2.3, "in_ωB97M-V": {"set_by": "the products' parting", "ΔH_kJ_per_mol": 522, "log10_of_the_prefactor_of_exp(−ΔH/RT)_per_s": 17.1}}, "400 °C": {"log10_of_the_rate_per_s": {"ωB97M-V": -23.4, "PBE0-D3(BJ)": -21.5, "r²SCAN-D4": -21.6, "ωB97M(2)": -22.4, "CCSD(T)": -22.1}, "spread_across_methods_in_powers_of_ten": 1.9, "in_ωB97M-V": {"set_by": "the products' parting", "ΔH_kJ_per_mol": 522, "log10_of_the_prefactor_of_exp(−ΔH/RT)_per_s": 17.1}}}, "species": [{"species": "AlCl(NMe2)2", "name": "chlorobis(dimethylamido)aluminium", "formula": "C4H12AlClN2", "spin": "singlet", "starts_relaxed": {"by the learned potential": 32, "by DFT, until clearly higher": 1}, "in_PBE0-D3(BJ)": {"bonds_to_the_centre": [{"ligand": "Cl", "count": 1, "distances_Å": {"Al–Cl": 2.104}, "bond_order": 0.92, "relaxed_force_constant_N_per_m": 244, "ligand's_intrinsic_charge_e": -0.39}, {"ligand": "NMe2", "count": 2, "distances_Å": {"Al–N": 1.765}, "bond_order": 0.88, "relaxed_force_constant_N_per_m": 395, "ligand's_intrinsic_charge_e": -0.38}], "angles_degrees": {"Cl–Al–N": [118], "N–Al–N": [125]}, "centre's_charge_e": {"intrinsic": 1.14, "Bader": 2.42}, "dipole_moment_D": 2.15, "highest_filled_level_eV": -6.23, "orbital_gap_eV": 5.77, "zero_point_energy_kJ_per_mol": 437.9, "entropy_at_298_K_J_per_mol_K": 441, "strongest_harmonic_infrared_bands_[cm⁻¹,km/mol]": [[651, 103], [1033, 268], [1223, 152], [2982, 400], [3016, 179]], "atoms_Å": "Al 0.000 0.000 0.000; Cl -2.018 0.591 -0.069; C -0.311 -1.352 2.463; N 0.485 -1.113 1.282; C 1.685 -1.913 1.266; H 0.237 -1.088 3.378; H -1.230 -0.764 2.441; H -0.594 -2.410 2.545; H 2.234 -1.788 0.332; H 1.446 -2.981 1.364; H 2.362 -1.655 2.093; C 2.526 0.671 -1.133; N 1.087 0.651 -1.230; C 0.618 1.263 -2.451; H 2.864 0.285 -0.170; H 2.912 1.695 -1.228; H 2.999 0.071 -1.922; H -0.473 1.271 -2.490; H 0.962 2.303 -2.533; H 0.984 0.727 -3.337"}}, {"species": "Al(NMe2)2", "name": "bis(dimethylamido)aluminium", "formula": "C4H12AlN2", "spin": "doublet", "⟨S²⟩_in_ωB97M-V": 0.751, "starts_relaxed": {"by the learned potential": 32, "by DFT, until clearly higher": 1}, "in_PBE0-D3(BJ)": {"bonds_to_the_centre": [{"ligand": "NMe2", "count": 2, "distances_Å": {"Al–N": 1.789}, "bond_order": 0.92, "relaxed_force_constant_N_per_m": 346, "ligand's_intrinsic_charge_e": -0.38}], "angles_degrees": {"N–Al–N": [119]}, "centre's_charge_e": {"intrinsic": 0.76, "Bader": 1.62}, "centre's_intrinsic_spin_population": 0.88, "dipole_moment_D": 0.51, "highest_filled_level_eV": -5.34, "orbital_gap_eV": 3.35, "zero_point_energy_kJ_per_mol": 430.8, "entropy_at_298_K_J_per_mol_K": 413, "strongest_harmonic_infrared_bands_[cm⁻¹,km/mol]": [[1014, 258], [1224, 94], [1308, 84], [2974, 440], [3006, 191]], "atoms_Å": "Al 0.000 0.000 0.000; C 2.377 0.452 -1.540; N 0.941 0.337 -1.484; C 0.338 0.416 -2.792; H 2.821 0.311 -0.553; H 2.694 1.436 -1.914; H 2.813 -0.304 -2.208; H 0.728 -0.359 -3.467; H 0.528 1.388 -3.268; H -0.745 0.286 -2.729; C 1.670 1.468 1.812; N 0.688 0.434 1.593; C 0.233 -0.155 2.828; H 1.286 2.247 2.487; H 1.945 1.953 0.874; H 2.588 1.070 2.267; H 1.053 -0.650 3.368; H -0.194 0.598 3.506; H -0.538 -0.907 2.640"}}, {"species": "Cl", "name": "chlorine atom", "formula": "Cl", "smiles": "[Cl]", "spin": "doublet", "⟨S²⟩_in_ωB97M-V": 0.752}], "run_times": ["search over shapes, conformers and spins, with the learned potential OrbMol-v2, 2 runs (19 to 20 atoms): 102 to 106 s each on 4 vCPUs (AMD EPYC).", "PBE0-D3(BJ) relaxations and vibrations, in the DFT code, 2 runs (19 to 20 atoms): 102 to 168 s each on 8 vCPUs (AMD EPYC).", "single points in four functionals, with PBE0's charges and bond orders, in the DFT code, 2 runs (19 to 20 atoms): 70 to 107 s each on 8 vCPUs (AMD EPYC).", "PBE0-D3(BJ) relaxations and vibrations, in the DFT code (1 atoms): 5 s on 4 vCPUs (Intel Xeon).", "single points in four functionals, with PBE0's charges and bond orders, in the DFT code (1 atoms): 7 s on 4 vCPUs (Intel Xeon).", "CCSD(T) in a triple-zeta basis, and MP2 in a quadruple-zeta one, in the DFT code, 2 runs (19 to 20 atoms): 373 to 989 s each on 16 vCPUs (AMD EPYC).", "CCSD(T) in a triple-zeta basis, and MP2 in a quadruple-zeta one, in the DFT code (1 atoms): 4 s on 4 vCPUs (AMD EPYC).", "PBE0-D3(BJ) single points of the two unrelaxed fragments, in the DFT code (19 atoms): 7 s on 4 vCPUs (AMD EPYC)."]}